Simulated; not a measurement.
{"material": "amorphous Si₇₃La₂₇ oxide", "family": "silicate glasses and oxynitrides", "design": {"base": "Si", "second": "La", "second_percent": 27, "third": null, "third_percent": 0, "fourth": null, "fourth_percent": 0, "nitrogen": 0}, "nominal_atomic_percent": {"La": 9.42, "O": 65.1, "Si": 25.48}, "method": "One cell of this glass, which learned potentials quenched from the melt and DFT then relaxed. One cell's values scatter about the glass's. Springs kept the hot anions from pairing. So fast a quench leaves more disorder than a real glass has, and the composition may really crystallise or unmix. VASP then calculated the cells in r²SCAN+rVV10 at one k-point, without spin. A cell counts as relaxed if no force is over 0.15 eV/Å. A learned potential proposes how the ions follow a strain or a field, and directions in which it slides are pinned. That can leave one cell's modulus a fifth too high. The moduli are Voigt's averages, an upper bound. Neighbours are counted within 1.32 times the cation's usual distance to its three nearest anions, and their means are over the cations. The mean bond length averages each kind of bond's median. The formation energy is from the elements' crystals and molecules, whose runs had their own cutoff and k-meshes, with no correction. The electrons' responses are plain r²SCAN's. The spectrum is of independent electrons on a finer mesh, with the empty bands raised by HSE06's shift. Tauc's line is fitted where α is 30,000 to 200,000 per cm, and no gap is given where it ends well below the cells' lowest transitions. The index is at 633 nm, from ε∞ in a finite field, with that spectrum's dispersion.", "check_against_measurements": {"summary": "Against measurements on dense films and bulk glasses of oxides and oxynitrides, this method's mean error, and its root-mean-square error in a change, were: density 1% low and 5% (45 cases); Young's modulus 18% low and 21% (29 cases); index 1% high and 3% (34 cases); dielectric constant κ 3% low and 37% (76 cases); Tauc gap 13% low and 23% (31 cases, and 1 with no value). Over amorphous materials of all sorts, they were 1% high and 2% for 50 bond lengths, and 1% high and 13% for 53 coordination numbers. No formation energy or thermal conductivity was compared.", "properties": {"density": {"bar": "met", "least_change_taken_as_resolved": "12%"}, "Young's modulus": {"bar": "missed, with an error in a change of 21% (23% among films), against a bar of 11% and 64% for predicting no change", "least_change_taken_as_resolved": "26%"}, "refractive index": {"bar": "missed, with an error in a change of 4.1% among films, against a bar of 3.5% and 19% for predicting no change", "least_change_taken_as_resolved": "7%"}, "dielectric constant κ": {"bar": "missed, with an error in a change of 37% (45% among films), against a bar of 15% and 90% for predicting no change", "least_change_taken_as_resolved": "57%"}, "Tauc gap": {"bar": "missed, with an error in a change of 23%, against a bar of 9% and 39% for predicting no change", "least_change_taken_as_resolved": "26%"}, "mean bond length": {"bar": "missed, with an error in a change of 2.7% among films, against a bar of 2% and 22% for predicting no change", "least_change_taken_as_resolved": "4%"}, "mean coordination number": {"bar": "missed, with an error in a change of 13% (15% among films), against a bar of 10% and 69% for predicting no change", "least_change_taken_as_resolved": "17%"}}}, "atoms_in_the_cell": {"La": 10, "O": 65, "Si": 25}, "density_g_per_cm3": 3.612, "youngs_modulus_gpa": 71.039, "mean_coordination": 4.714, "mean_bond_length_angstrom": 1.959, "formation_energy_ev_per_atom": -3.204, "bulk_modulus_gpa": 53.886, "shear_modulus_gpa": 27.744, "failures": [], "structure_from_the_learned_potential": {"cubic_cell_side_angstrom": 11.276, "positions_angstrom": {"La": [[2.896, 2.82, 4.775], [7.896, 0.229, 8.808], [10.882, 0.951, 3.218], [7.58, 2.791, 6.267], [9.393, 3.077, 10.767], [7.595, 7.283, 5.167], [7.142, 6.841, 0.591], [10.567, 8.52, 2.027], [4.531, 3.571, 0.566], [4.765, 6.099, 8.385]], "O": [[10.987, 5.208, 7.431], [9.458, 10.387, 3.107], [2.819, 1.792, 9.936], [6.126, 9.729, 8.945], [8.645, 4.588, 3.049], [4.229, 3.895, 3.287], [3.954, 0.467, 5.294], [0.7, 10.572, 1.922], [1.712, 7.258, 6.526], [1.327, 2.933, 3.138], [7.12, 11.172, 2.188], [0.547, 5.862, 10.54], [7.066, 7.293, 9.567], [2.796, 0.451, 0.906], [4.127, 10.556, 7.548], [10.599, 7.783, 9.24], [10.668, 4.711, 4.81], [2.161, 9.685, 5.643], [5.742, 1.782, 0.963], [8.093, 8.694, 1.74], [3.705, 1.955, 7.355], [9.234, 7.177, 7.272], [6.008, 4.945, 1.779], [6.634, 3.235, 3.831], [10.909, 8.888, 6.641], [8.172, 2.344, 1.744], [1.567, 9.431, 8.145], [6.318, 7.699, 7.103], [1.902, 4.308, 0.883], [1.22, 6.747, 1.675], [1.726, 4.561, 6.067], [3.939, 10.658, 10.086], [6.157, 0.931, 6.921], [11.243, 2.735, 6.437], [7.803, 2.699, 8.966], [3.578, 7.376, 2.483], [8.488, 4.8, 6.793], [6.29, 4.506, 10.349], [9.628, 6.883, 0.316], [10.345, 10.167, 8.807], [10.996, 4.828, 2.221], [3.94, 5.804, 6.265], [0.637, 0.583, 7.663], [5.985, 4.042, 7.682], [6.146, 5.769, 4.318], [9.0, 2.225, 4.245], [9.259, 1.17, 7.092], [3.135, 6.524, 0.006], [1.128, 8.403, 3.518], [3.098, 10.439, 3.197], [2.709, 9.118, 0.858], [5.268, 2.258, 9.475], [1.259, 11.008, 10.154], [3.998, 8.193, 8.888], [11.083, 2.493, 1.093], [10.542, 2.289, 9.085], [5.236, 8.04, 0.497], [8.047, 0.858, 11.057], [9.438, 5.428, 9.391], [8.339, 9.217, 8.028], [2.197, 6.065, 4.174], [3.492, 4.144, 9.16], [9.705, 6.865, 3.588], [7.255, 9.282, 4.179], [1.529, 0.761, 4.585]], "Si": [[3.743, 7.839, 0.916], [10.048, 5.322, 3.442], [2.639, 10.877, 4.689], [1.694, 5.872, 0.391], [0.715, 3.602, 1.827], [2.472, 6.044, 5.777], [6.381, 3.452, 9.123], [0.119, 4.313, 6.179], [7.902, 9.883, 2.844], [7.173, 1.11, 1.132], [9.932, 8.64, 7.982], [4.591, 0.618, 6.817], [6.957, 8.373, 8.405], [1.27, 8.806, 6.667], [5.701, 4.599, 3.344], [2.717, 0.306, 10.571], [10.364, 6.546, 10.229], [4.452, 9.693, 8.892], [9.45, 5.642, 7.726], [8.133, 3.058, 3.201], [3.76, 2.606, 8.879], [2.059, 7.225, 3.056], [10.714, 1.689, 7.596], [0.626, 10.621, 8.721], [2.295, 10.417, 1.777]]}}, "structure_relaxed_by_dft": {"cubic_cell_side_angstrom": 11.291, "positions_angstrom": {"La": [[2.903, 2.822, 4.773], [7.907, 0.221, 8.812], [10.893, 0.946, 3.228], [7.608, 2.787, 6.273], [9.399, 3.054, 10.773], [7.576, 7.325, 5.178], [7.163, 6.857, 0.589], [10.576, 8.531, 2.064], [4.54, 3.581, 0.548], [4.761, 6.105, 8.377]], "O": [[11.005, 5.223, 7.441], [9.453, 10.42, 3.091], [2.827, 1.808, 9.959], [6.137, 9.739, 8.971], [8.684, 4.577, 2.993], [4.249, 3.905, 3.294], [3.959, 0.462, 5.31], [0.703, 10.574, 1.937], [1.714, 7.257, 6.524], [1.346, 2.929, 3.137], [7.104, 11.179, 2.173], [0.57, 5.88, 10.546], [7.08, 7.289, 9.586], [2.787, 0.453, 0.912], [4.138, 10.573, 7.576], [10.615, 7.792, 9.26], [10.65, 4.704, 4.826], [2.172, 9.691, 5.653], [5.72, 1.775, 0.946], [8.1, 8.701, 1.751], [3.699, 1.958, 7.368], [9.248, 7.187, 7.286], [6.027, 4.951, 1.763], [6.66, 3.267, 3.837], [10.925, 8.903, 6.648], [8.148, 2.338, 1.731], [1.572, 9.43, 8.154], [6.317, 7.715, 7.128], [1.908, 4.321, 0.89], [1.236, 6.781, 1.665], [1.714, 4.559, 6.055], [3.943, 10.683, 10.111], [6.159, 0.945, 6.935], [11.248, 2.741, 6.461], [7.811, 2.691, 8.955], [3.588, 7.397, 2.501], [8.502, 4.793, 6.824], [6.313, 4.508, 10.353], [9.66, 6.88, 0.331], [10.365, 10.173, 8.821], [11.059, 4.874, 2.255], [3.935, 5.788, 6.264], [0.642, 0.574, 7.659], [5.997, 4.051, 7.677], [6.162, 5.805, 4.295], [9.021, 2.227, 4.227], [9.273, 1.157, 7.094], [3.16, 6.531, 0.021], [1.123, 8.401, 3.542], [3.102, 10.446, 3.207], [2.722, 9.132, 0.865], [5.269, 2.277, 9.479], [1.261, 11.034, 10.158], [4.006, 8.204, 8.922], [11.073, 2.532, 1.113], [10.549, 2.263, 9.098], [5.259, 8.062, 0.515], [8.034, 0.846, 11.056], [9.463, 5.431, 9.413], [8.354, 9.217, 8.067], [2.197, 6.062, 4.168], [3.49, 4.162, 9.166], [9.697, 6.87, 3.611], [7.262, 9.315, 4.19], [1.531, 0.758, 4.597]], "Si": [[3.763, 7.855, 0.931], [10.061, 5.329, 3.45], [2.643, 10.888, 4.701], [1.708, 5.889, 0.392], [0.72, 3.623, 1.843], [2.468, 6.039, 5.771], [6.394, 3.459, 9.119], [0.107, 4.318, 6.189], [7.897, 9.906, 2.842], [7.154, 1.104, 1.117], [9.949, 8.647, 7.996], [4.591, 0.62, 6.834], [6.967, 8.38, 8.434], [1.274, 8.808, 6.671], [5.719, 4.62, 3.335], [2.717, 0.319, 10.59], [10.391, 6.551, 10.248], [4.459, 9.708, 8.923], [9.465, 5.65, 7.743], [8.148, 3.061, 3.186], [3.756, 2.619, 8.889], [2.064, 7.234, 3.061], [10.728, 1.678, 7.603], [0.635, 10.629, 8.726], [2.302, 10.428, 1.784]]}}, "run_times": ["melt and quench on the learned potential PET-MAD-S 1.6 (with VASP's single points, to correct its pressure), 6 runs (98 to 103 atoms): 3,551 to 8,904 s each on 4 vCPUs (AMD EPYC, Intel Xeon).", "r²SCAN+rVV10 relaxation in VASP, 6 runs (98 to 103 atoms): 440 to 2,833 s each on 16 vCPUs (AMD EPYC, Intel Xeon).", "r²SCAN response to a field in VASP, 4 runs (98 to 103 atoms): 1,126 to 2,408 s each on 16 vCPUs (AMD EPYC, Intel Xeon).", "r²SCAN+rVV10 force constants in VASP, 4 runs (98 to 103 atoms): 699 to 1,013 s each on 16 vCPUs (AMD EPYC, Intel Xeon).", "r²SCAN+rVV10 elastic constants in VASP, 6 runs (98 to 103 atoms): 720 to 1,798 s each on 16 vCPUs (AMD EPYC, Intel Xeon).", "HSE06 levels in VASP, 4 runs (98 to 103 atoms): 127 to 337 s each on 16 vCPUs (AMD EPYC, Intel Xeon).", "r²SCAN optical spectrum in VASP, 4 runs (98 to 103 atoms): 666 to 1,087 s each on 16 vCPUs (AMD EPYC, Intel Xeon).", "r²SCAN response to a field in VASP (again, by damped steps, as the Born charges had missed their sum rule), 2 runs (98 to 103 atoms): 1,337 to 2,322 s each on 16 vCPUs (AMD EPYC, Intel Xeon)."]}